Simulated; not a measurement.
{"formula": "Y2IrGe", "space_group": "P2_1/m", "property": "relaxed structure and formation energy", "method": {"name": "r²SCAN", "program": "dft", "known_error": "On alloys and other crystals with few anions or none in our tests, it missed measured formation enthalpies by 0.05 eV per atom and volumes by 1.5% on average. Its competing phases and elements may have used one too. Put on one zero, their energies agreed within 0.13 meV per atom in nine of ten, but about one magnetic run in fifty ended in another state."}, "notes": ["A learned potential took the relaxation's first steps, and DFT finished it. No distortion of lower symmetry was looked for, except any that an order of spins or orbitals brings, so the crystal may be unstable against one.", "The values with spin–orbit coupling rest on a further run, with no atom moved. All the others leave it out.", "The hull is built from a list of measured and predicted phases of these elements, in the same method. Most of those were relaxed by a learned potential and then loosely by DFT, which in a few left the potential's cell as it was.", "In our tests the cohesive energies of 22 transition metals missed by 0.4 eV per atom on average, and a compound carries its elements' errors in proportion.", "The states at the Fermi level are averaged over about 0.1 eV.", "A label such as Y1 counts that element's sites, in the structure's order.", "The formation energy is relative to hcp Y (ferromagnetic in r²SCAN, unlike the real metal; the moments lower it by about 40 meV per atom), fcc Ir and diamond Ge.", "Our list of phases has no other structure of this formula, so none was compared."], "structure": {"cell": {"a": 5.811, "b": 4.1, "c": 8.07, "beta": 111.1}, "sites": [["Y", "2e", 0.1853, 0.25, 0.4108], ["Y", "2e", 0.7291, 0.25, 0.9445], ["Ir", "2e", 0.14, 0.25, 0.7859], ["Ge", "2e", 0.6275, 0.25, 0.2928]], "relaxed_in": "r²SCAN", "before_relaxation": {"source": "a calculated one from the Alexandria database", "space_group": "P2_1/m", "cell": {"a": 5.803, "b": 4.159, "c": 8.033, "beta": 110.58}, "sites": [["Y", "2e", 0.1858, 0.25, 0.4114], ["Y", "2e", 0.7296, 0.25, 0.9421], ["Ir", "2e", 0.1424, 0.25, 0.7858], ["Ge", "2e", 0.6262, 0.25, 0.2925]]}}, "values": {"formation_energy_eV_per_atom": -0.941, "energy_above_hull_meV_per_atom": 22, "cohesive_energy_eV_per_atom": 5.75, "band_gap_eV": 0.0, "states_at_fermi_level_per_eV_per_atom": 0.7, "unenhanced_sommerfeld_coefficient_mJ_per_K2_per_mol_of_atoms": 1.65, "density_g_per_cm3": 8.2, "volume_Å3_per_atom": 22.42, "magnetic_order": "none", "formation_energy_with_spin_orbit_eV_per_atom": -0.933, "band_gap_with_spin_orbit_eV": 0.0, "states_at_fermi_level_with_spin_orbit_per_eV_per_atom": 0.68, "dimensions_of_bonding": 3, "is_polar": false, "nearest_neighbours_Å": {"Ir–Ge": 2.65, "Y–Ir": 2.85}, "neighbours": {"Y1": "3 Ir (2 at 2.85 and 1 at 3.13 Å), 4 Ge (1 at 3.03, 2 at 3.04 and 1 at 3.05 Å) and 5 Y (2 at 3.63, 2 at 3.70 and 1 at 3.74 Å)", "Y2": "4 Ir (2 at 2.88, 1 at 3.09 and 1 at 3.19 Å), 3 Ge (2 at 3.05 and 1 at 3.07 Å) and 7 Y at 3.59 to 3.74 Å", "Ir": "2 Ge at 2.65 Å and 7 Y at 2.85 to 3.19 Å", "Ge": "2 Ir at 2.65 Å (101° apart) and 7 Y at 3.03 to 3.07 Å"}, "lowest_mixture_of_other_formulas": [{"formula": "Y3Ir2Ge2", "space_group": "Pbcm", "share_of_atoms": 0.5, "formation_energy_eV_per_atom": -0.99, "structure_is_by_analogy": true}, {"formula": "Y4Ge3", "space_group": "I-43d", "share_of_atoms": 0.25, "formation_energy_eV_per_atom": -1.013, "structure_is_by_analogy": true}, {"formula": "Y4Ir3", "space_group": "R-3m", "share_of_atoms": 0.25, "formation_energy_eV_per_atom": -0.859, "structure_is_from": "Alexandria"}], "energy_above_that_mixture_meV_per_atom": 22}, "notes_on_the_results": {"notes": ["No lower state came from starting with parallel or opposed spins."]}, "run_times": {"relaxation_and_ground_state": ["The learned potential PET-MAD, first guess at the structure, which DFT may not use (8 atoms): 9 s on 4 vCPUs (Intel Xeon).", "r²SCAN single point, 9 runs (8 atoms): from 11 s (200 k-points, light settings) to 32 s (200 k-points, spin-polarised, light settings) on 4 vCPUs (AMD EPYC), summing to 2.9 min.", "r²SCAN single point, 5 runs: from 13 s (8 atoms, 528 k-points) to 19 s (16 atoms, 100 k-points, spin-polarised, light settings) on 16 vCPUs (AMD EPYC), summing to 82 s.", "r²SCAN relaxation (8 atoms, 240 k-points, 7 steps): 16 s on 16 vCPUs (AMD EPYC).", "r²SCAN single point with band energies (8 atoms, 240 k-points, bands at 344 k-points): 20 s on 16 vCPUs (AMD EPYC).", "r²SCAN single point with density of states (8 atoms, 96 k-points, 768-point k-mesh for the density of states): 9 s on 16 vCPUs (AMD EPYC).", "r²SCAN+SOC single point with density of states (8 atoms, 96 k-points, 768-point k-mesh for the density of states): 32 s on 16 vCPUs (AMD EPYC).", "Together these used 54 vCPU-minutes."]}}